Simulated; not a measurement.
{"formula": "Hf3Rh", "space_group": "P4/mmm", "property": "Bader charges", "method": {"name": "r²SCAN, with Bader's analysis of the density", "program": "our DFT code", "known_error": "In our tests on over 100 crystals, our DFT code's and VASP's mean charges of an element differed by 0.01 e in the median, and by about 0.3 e at most, in perchlorates, where our DFT code's match a calculation with all the electrons."}, "notes": ["Sites are numbered by element in the order of the structure's list, and are given only where an element's atoms differ by 0.05 e or more.", "A Bader charge is not an oxidation state: in a salt it's usually smaller, and in an alloy it also counts how the atoms share the space.", "Our own script averages the atoms' charges, and gives any maximum of the density on a bond between two like atoms of a non-metal or metalloid to those atoms.", "Electrons between the atoms, as in an electride, count as an atom's unless the density has a maximum there.", "The values leave out spin–orbit coupling."], "values": {"mean_charges_e": {"Hf": 0.61, "Rh": -1.71}, "charges_of_unlike_sites_e": {"Hf1": 0.14, "Hf2": 0.85}, "mean_basin_volumes_Å3": {"Hf": 18.4, "Rh": 22.2}, "electrons_outside_the_atoms_per_formula_unit": 0.13}, "structure": {"cell": {"a": 3.265, "c": 7.331}, "sites": [["Hf", "1a", 0, 0, 0], ["Hf", "2h", 0.5, 0.5, 0.2802], ["Rh", "1b", 0, 0, 0.5]], "relaxed_in": "r²SCAN", "starting_structure": "a calculated one from the Alexandria database"}, "ground_state": {"method": "r²SCAN", "program": "our DFT code", "energy_above_hull_meV_per_atom": 30, "magnetic_order": "none"}, "notes_on_the_results": {"notes": ["The density has maxima away from the nuclei, whose 0.13 electrons per formula unit belong to no atom."]}, "run_times": {"this_property": ["Our DFT code, r²SCAN single point with Bader charges (4 atoms, 2,700 k-points): 32 s on 4 vCPUs (AMD EPYC)."]}}